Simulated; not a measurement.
{"material": "amorphous Si₀.₇Hf₀.₃O₂ on InSb", "family": "amorphous insulators on silicon, germanium and other cubic channels", "design": {"channel": "InSb", "host": "Si", "guest": "Hf", "share": 0.3, "nitrogen": 0}, "what": "one periodic stack of amorphous Si₀.₇Hf₀.₃O₂ and InSb(001), with two interfaces", "formula": "Hf19In48O140Sb40Si45", "method": "A stack is periodic, with two abrupt interfaces on InSb(001), and has no native oxide, interlayer, hydrogen or fixed charge. Both of the channel's faces end in In. The insulator has just enough extra anions to take the electrons of the faces' cut bonds. The insulator was melted and quenched between the faces by the learned potential PET-MAD, with every mass set to 25 u, under restraints that keep the channel whole, its back bonds free of anions, the anions apart and the film unpolarised. Then r²SCAN relaxed it for up to about eight steps at one k-point, with the channel's inner planes held, and lined up the two sides by the potentials at their atoms. The insulator's edges are medians over 6 cells of the glass alone, which PET-MAD quenched and r²SCAN relaxed. They are from PBE0 with 1/ε∞ of exact exchange, in one snapshot of PET-MAD's zero-point and 300 K vibrations. The channel's edges are HSE06's at r²SCAN's lattice, with the valence edge raised as spin–orbit coupling raises r²SCAN's. The code is our DFT code, but for the channel's lattice and spin–orbit shift and the glass's ε∞, which are VASP's.", "check_against_measurements": {"summary": "This method failed its check, against internal photoemission from one group on 12 channels and photoemission from seven groups on silicon. Between channels, a change in the insulator's conduction edge over the channel's valence edge was 0.68 eV off (root mean square), where 0.5 was allowed and predicting no change gives 0.70. A change of insulator was 0.69 eV off for electrons, against 0.64, and 0.87 for holes, against 0.92. Without silica, both were about twice as far off as predicting no change. Against internal photoemission, the conduction edges of insulators other than silica lay 0.5 eV too low on silicon, on average, and 0.5 eV too high on germanium. Barriers for holes were 0.7 eV too high on average, and Al₂O₃'s and HfO₂'s on silicon 0.9 to 2.3 eV too high. Nine of the alloy channels weren't compared, SiGe among them. The channel's gap, which the barrier for electrons subtracts, is unchecked, as are the density, the permittivity and the bonds.", "properties": {}}, "caveats": ["The potential feels no long-range field, and it sets where the ions near the interface end up, and so the interface's dipole. Melting eight pairs again in r²SCAN moved their mean barriers by up to 0.7 eV, and the standard errors leave that out.", "A stack has a gap if r²SCAN gives it over 0.3 eV at its one k-point. The others are averaged in, and the mean is unsound if they are the majority.", "By our own rule, a cell is partly crystallised if its cations' strongest Bragg peak is over half a perfect crystal's. Glassy ones have 0.15 to 0.4 of it, and some lie between.", "The hybrid's gaps of these glasses can miss those of real films by about 2 eV either way. Silica's is 9.9 eV against a measured 8.9 (Afanas'ev and Stesmans, 2000)."], "caution": "Some of these results are doubtful; see the notes after them.", "this_stack": {"electron_barrier_ev": 4.499, "hole_barrier_ev": 3.929, "r2scan_gap_at_one_k_point_ev": 0.985}, "mean_of_all_stacks": {"electron_barrier_ev": 4.576, "hole_barrier_ev": 3.854, "percent_with_a_gap": 80.0}, "partly_crystallised": false, "strongest_bragg_peak_of_the_cations": 0.151, "mean_atom_of_the_channel_faces": {"bonds_to_insulator_anions": 2.375, "bonds_to_insulator_cations": 0.25, "bonds_along_the_face": 0.0, "share_with_under_four_bonds": 0.062}, "largest_force_left_ev_angstrom": 0.104, "quench_ps": 13.8, "structure_from_learned_potential": {"lattice_angstrom": [[13.113, 0.0, 0.0], [0.0, 13.113, 0.0], [0.0, 0.0, 35.662]], "sites_fractional": [["In", 0.0263, 0.0361, 0.4529], ["In", 0.2603, 0.2578, 0.4587], ["In", 0.006, 0.5046, 0.4539], ["In", 0.2613, 0.7377, 0.4495], ["In", 0.4451, 0.9498, 0.4481], ["In", 0.7694, 0.2775, 0.4354], ["In", 0.5019, 0.4541, 0.4773], ["In", 0.6955, 0.7018, 0.4586], ["Sb", 0.1326, 0.376, 0.4106], ["Sb", 0.3673, 0.1204, 0.4111], ["Sb", 0.1259, 0.8762, 0.4145], ["Sb", 0.3941, 0.5992, 0.4175], ["Sb", 0.6061, 0.3864, 0.4102], ["Sb", 0.8802, 0.1197, 0.4054], ["Sb", 0.6188, 0.8656, 0.4144], ["Sb", 0.8673, 0.631, 0.4156], ["In", 0.0055, 0.2545, 0.3656], ["In", 0.2453, 0.9956, 0.3656], ["In", 0.9971, 0.7526, 0.3686], ["In", 0.256, 0.5044, 0.3676], ["In", 0.4969, 0.2461, 0.3667], ["In", 0.7443, 0.9932, 0.3663], ["In", 0.4934, 0.7393, 0.368], ["In", 0.7495, 0.5024, 0.3677], ["Sb", 0.125, 0.125, 0.3217], ["Sb", 0.375, 0.375, 0.3217], ["Sb", 0.125, 0.625, 0.3217], ["Sb", 0.375, 0.875, 0.3217], ["Sb", 0.625, 0.125, 0.3217], ["Sb", 0.875, 0.375, 0.3217], ["Sb", 0.625, 0.625, 0.3217], ["Sb", 0.875, 0.875, 0.3217], ["In", 0.0, 0.0, 0.2758], ["In", 0.25, 0.25, 0.2758], ["In", 0.0, 0.5, 0.2758], ["In", 0.25, 0.75, 0.2758], ["In", 0.5, 0.0, 0.2758], ["In", 0.75, 0.25, 0.2758], ["In", 0.5, 0.5, 0.2758], ["In", 0.75, 0.75, 0.2758], ["Sb", 0.125, 0.375, 0.2298], ["Sb", 0.375, 0.125, 0.2298], ["Sb", 0.125, 0.875, 0.2298], ["Sb", 0.375, 0.625, 0.2298], ["Sb", 0.625, 0.375, 0.2298], ["Sb", 0.875, 0.125, 0.2298], ["Sb", 0.625, 0.875, 0.2298], ["Sb", 0.875, 0.625, 0.2298], ["In", 0.0, 0.25, 0.1839], ["In", 0.25, 0.0, 0.1839], ["In", 0.0, 0.75, 0.1839], ["In", 0.25, 0.5, 0.1839], ["In", 0.5, 0.25, 0.1839], ["In", 0.75, 0.0, 0.1839], ["In", 0.5, 0.75, 0.1839], ["In", 0.75, 0.5, 0.1839], ["Sb", 0.125, 0.125, 0.1379], ["Sb", 0.375, 0.375, 0.1379], ["Sb", 0.125, 0.625, 0.1379], ["Sb", 0.375, 0.875, 0.1379], ["Sb", 0.625, 0.125, 0.1379], ["Sb", 0.875, 0.375, 0.1379], ["Sb", 0.625, 0.625, 0.1379], ["Sb", 0.875, 0.875, 0.1379], ["In", 0.0093, 0.9889, 0.0909], ["In", 0.2393, 0.26, 0.0911], ["In", 0.0024, 0.4988, 0.0917], ["In", 0.2472, 0.7544, 0.0937], ["In", 0.5025, 0.9983, 0.0921], ["In", 0.7448, 0.2525, 0.0936], ["In", 0.5016, 0.4966, 0.0911], ["In", 0.7468, 0.754, 0.0911], ["Sb", 0.1384, 0.3971, 0.0421], ["Sb", 0.3723, 0.1204, 0.0463], ["Sb", 0.1535, 0.8882, 0.0451], ["Sb", 0.3703, 0.6275, 0.0498], ["Sb", 0.6162, 0.3614, 0.0454], ["Sb", 0.8627, 0.115, 0.0514], ["Sb", 0.6226, 0.8801, 0.0432], ["Sb", 0.8725, 0.6246, 0.0485], ["In", 0.9786, 0.2708, 0.0218], ["In", 0.3311, 0.9915, 0.9856], ["In", 0.0221, 0.7476, 0.0129], ["In", 0.2403, 0.5714, 0.9889], ["In", 0.5044, 0.2176, 0.9963], ["In", 0.7247, 0.0255, 0.9975], ["In", 0.4899, 0.7483, 0.002], ["In", 0.7614, 0.4786, 0.0069], ["O", 0.4737, 0.1511, 0.6366], ["O", 0.7593, 0.0357, 0.5175], ["O", 0.9123, 0.6318, 0.9336], ["O", 0.1269, 0.8215, 0.7823], ["Hf", 0.3923, 0.2015, 0.7183], ["O", 0.5478, 0.9701, 0.8284], ["Hf", 0.4478, 0.433, 0.9353], ["O", 0.8674, 0.3854, 0.6206], ["O", 0.8533, 0.4216, 0.723], ["O", 0.1043, 0.4355, 0.5657], ["O", 0.8604, 0.3617, 0.9128], ["O", 0.6254, 0.2416, 0.6672], ["O", 0.9523, 0.2907, 0.7717], ["O", 0.5351, 0.3234, 0.604], ["Si", 0.7707, 0.7679, 0.6521], ["Si", 0.1051, 0.702, 0.8848], ["O", 0.3526, 0.4693, 0.9726], ["O", 0.127, 0.3422, 0.7984], ["O", 0.8714, 0.3655, 0.9884], ["O", 0.2413, 0.5067, 0.5195], ["O", 0.2545, 0.7082, 0.5121], ["O", 0.4084, 0.6616, 0.8528], ["Si", 0.4815, 0.8075, 0.6739], ["Hf", 0.326, 0.8332, 0.5347], ["Si", 0.0207, 0.523, 0.553], ["Hf", 0.6067, 0.1632, 0.9159], ["O", 0.0223, 0.7474, 0.723], ["O", 0.7607, 0.4092, 0.5495], ["O", 0.7875, 0.4893, 0.7882], ["Hf", 0.7949, 0.49, 0.5938], ["O", 0.8053, 0.6663, 0.8338], ["O", 0.3759, 0.8377, 0.4773], ["O", 0.7322, 0.6171, 0.5565], ["O", 0.3098, 0.1737, 0.5063], ["Si", 0.5389, 0.8825, 0.5903], ["O", 0.509, 0.2949, 0.9453], ["Hf", 0.9163, 0.4407, 0.6688], ["O", 0.1266, 0.8035, 0.909], ["Hf", 0.6962, 0.1639, 0.5334], ["Si", 0.2027, 0.4014, 0.5403], ["Si", 0.9331, 0.3639, 0.9485], ["O", 0.3562, 0.9912, 0.6254], ["O", 0.3874, 0.3192, 0.8325], ["Hf", 0.5026, 0.4696, 0.5862], ["O", 0.1103, 0.1659, 0.5452], ["O", 0.3722, 0.1352, 0.5734], ["Hf", 0.8296, 0.9873, 0.8897], ["Hf", 0.7963, 0.7502, 0.7892], ["Si", 0.3665, 0.424, 0.6659], ["O", 0.4852, 0.0966, 0.8832], ["Si", 0.2784, 0.0947, 0.7972], ["Si", 0.9555, 0.0209, 0.7144], ["Si", 0.3202, 0.9736, 0.6729], ["Si", 0.6648, 0.5707, 0.6534], ["O", 0.7066, 0.2237, 0.7334], ["O", 0.9607, 0.1723, 0.6176], ["O", 0.3, 0.8239, 0.8245], ["O", 0.4418, 0.6894, 0.6714], ["O", 0.531, 0.558, 0.917], ["Si", 0.1353, 0.3522, 0.6809], ["Si", 0.8692, 0.9825, 0.5293], ["Si", 0.6367, 0.602, 0.94], ["O", 0.1147, 0.105, 0.9188], ["O", 0.6275, 0.1302, 0.9706], ["O", 0.6907, 0.5032, 0.9571], ["O", 0.7129, 0.8676, 0.8059], ["O", 0.9687, 0.4816, 0.5131], ["O", 0.2893, 0.0217, 0.893], ["O", 0.1055, 0.5994, 0.9113], ["O", 0.9024, 0.1088, 0.7389], ["Si", 0.4362, 0.0745, 0.605], ["O", 0.632, 0.5138, 0.6134], ["O", 0.9176, 0.1498, 0.9057], ["O", 0.3395, 0.2217, 0.8966], ["O", 0.3367, 0.7997, 0.898], ["O", 0.9581, 0.2583, 0.514], ["O", 0.9224, 0.8234, 0.779], ["O", 0.7509, 0.441, 0.8585], ["O", 0.9771, 0.9501, 0.9153], ["Si", 0.2356, 0.9305, 0.6126], ["O", 0.9475, 0.8621, 0.9853], ["O", 0.4602, 0.8443, 0.5583], ["Si", 0.005, 0.1869, 0.6596], ["O", 0.9825, 0.0687, 0.9724], ["Hf", 0.7658, 0.7734, 0.5624], ["Si", 0.5713, 0.7464, 0.7464], ["O", 0.2564, 0.3763, 0.6758], ["O", 0.8431, 0.7413, 0.6871], ["O", 0.6981, 0.0645, 0.8952], ["O", 0.0142, 0.0777, 0.6801], ["O", 0.3974, 0.3313, 0.4788], ["O", 0.5481, 0.1828, 0.53], ["O", 0.4074, 0.8519, 0.9677], ["O", 0.4488, 0.3153, 0.749], ["O", 0.3914, 0.5074, 0.6981], ["Si", 0.3075, 0.8063, 0.9423], ["O", 0.1988, 0.3225, 0.8635], ["O", 0.8057, 0.0568, 0.6347], ["O", 0.3919, 0.4715, 0.625], ["O", 0.8638, 0.9549, 0.696], ["O", 0.2583, 0.8348, 0.5868], ["O", 0.5111, 0.842, 0.6319], ["O", 0.6918, 0.6514, 0.903], ["O", 0.0322, 0.9468, 0.7363], ["Si", 0.7698, 0.9881, 0.6696], ["Si", 0.3202, 0.3207, 0.8704], ["O", 0.7803, 0.1835, 0.5784], ["O", 0.7802, 0.5304, 0.6548], ["O", 0.7471, 0.2567, 0.4943], ["Hf", 0.237, 0.09, 0.5473], ["O", 0.9256, 0.2657, 0.6827], ["O", 0.4959, 0.6466, 0.7401], ["O", 0.6263, 0.3807, 0.8042], ["O", 0.3758, 0.0772, 0.8243], ["O", 0.9934, 0.7075, 0.866], ["O", 0.524, 0.1361, 0.719], ["O", 0.6856, 0.71, 0.7536], ["O", 0.8311, 0.2573, 0.8514], ["O", 0.0123, 0.4559, 0.9466], ["O", 0.216, 0.9178, 0.6574], ["O", 0.723, 0.8814, 0.6557], ["Si", 0.8763, 0.5031, 0.7575], ["O", 0.1513, 0.3308, 0.5058], ["O", 0.6567, 0.7405, 0.5143], ["O", 0.2969, 0.3418, 0.558], ["Si", 0.9363, 0.9562, 0.9587], ["Si", 0.8632, 0.1118, 0.6002], ["O", 0.5285, 0.5993, 0.5544], ["O", 0.1174, 0.2378, 0.6638], ["O", 0.4371, 0.3171, 0.6704], ["O", 0.6242, 0.5649, 0.489], ["Si", 0.6973, 0.4724, 0.8187], ["Hf", 0.5553, 0.6467, 0.865], ["Si", 0.3677, 0.1054, 0.9059], ["O", 0.0052, 0.2598, 0.9552], ["O", 0.0878, 0.6232, 0.5417], ["Hf", 0.5031, 0.3005, 0.7986], ["Si", 0.0747, 0.228, 0.5094], ["O", 0.2829, 0.6981, 0.9597], ["O", 0.5811, 0.5419, 0.6844], ["O", 0.8142, 0.9813, 0.9511], ["Si", 0.4761, 0.5968, 0.6994], ["O", 0.8992, 0.0242, 0.571], ["O", 0.553, 0.1682, 0.8176], ["Si", 0.0113, 0.1434, 0.9366], ["O", 0.6865, 0.056, 0.6915], ["O", 0.138, 0.9308, 0.8466], ["O", 0.4964, 0.4044, 0.5351], ["O", 0.9305, 0.551, 0.5806], ["O", 0.8284, 0.756, 0.6122], ["Si", 0.3138, 0.7396, 0.8579], ["Hf", 0.4183, 0.2638, 0.5313], ["O", 0.5302, 0.0078, 0.5898], ["O", 0.3945, 0.8873, 0.6886], ["Si", 0.0203, 0.5799, 0.9429], ["O", 0.3196, 0.082, 0.691], ["O", 0.3154, 0.1604, 0.762], ["O", 0.8888, 0.0615, 0.8452], ["O", 0.2373, 0.9842, 0.7852], ["O", 0.9938, 0.4805, 0.7702], ["O", 0.1052, 0.169, 0.4703], ["O", 0.8107, 0.8432, 0.8834], ["O", 0.406, 0.0964, 0.9492], ["Si", 0.9192, 0.1736, 0.8592], ["Si", 0.0469, 0.368, 0.7659], ["Si", 0.5249, 0.2628, 0.6425], ["O", 0.1792, 0.0224, 0.5934], ["Si", 0.1774, 0.6113, 0.5108], ["O", 0.8601, 0.4002, 0.4562], ["Si", 0.9307, 0.6751, 0.7082], ["O", 0.2325, 0.9075, 0.9511], ["Si", 0.5942, 0.861, 0.8169], ["Hf", 0.856, 0.2488, 0.7332], ["O", 0.8735, 0.6257, 0.7467], ["Si", 0.6367, 0.1635, 0.7038], ["O", 0.9607, 0.0066, 0.5016], ["O", 0.6766, 0.2849, 0.8978], ["Si", 0.135, 0.2607, 0.8322], ["O", 0.9648, 0.5803, 0.6841], ["O", 0.566, 0.8104, 0.7068], ["Si", 0.7774, 0.3365, 0.8801], ["O", 0.2599, 0.9605, 0.522], ["O", 0.5304, 0.8153, 0.7811], ["Si", 0.1992, 0.8875, 0.8103], ["O", 0.6014, 0.6847, 0.9701], ["O", 0.0775, 0.6165, 0.9825], ["O", 0.6186, 0.5655, 0.8261], ["O", 0.6533, 0.8548, 0.5794], ["Si", 0.0271, 0.8345, 0.7559], ["O", 0.1328, 0.6126, 0.4683], ["O", 0.8515, 0.8594, 0.5314], ["O", 0.193, 0.1581, 0.8199], ["O", 0.0262, 0.2247, 0.8486], ["Hf", 0.8496, 0.7004, 0.8847], ["Si", 0.6281, 0.6243, 0.5301], ["O", 0.67, 0.6933, 0.6499], ["O", 0.0636, 0.4257, 0.6576], ["Hf", 0.8556, 0.3651, 0.5102], ["O", 0.2039, 0.6822, 0.858], ["Si", 0.4928, 0.075, 0.8361], ["Hf", 0.1481, 0.9558, 0.9007], ["O", 0.3582, 0.4191, 0.8934], ["O", 0.5816, 0.7869, 0.8527], ["O", 0.1057, 0.356, 0.7256]]}, "structure_after_r2scan": {"lattice_angstrom": [[13.113, 0.0, 0.0], [0.0, 13.113, 0.0], [0.0, 0.0, 35.662]], "sites_fractional": [["In", 0.0247, 0.0371, 0.4553], ["In", 0.2606, 0.257, 0.4595], ["In", 0.0061, 0.5068, 0.4547], ["In", 0.2618, 0.7415, 0.451], ["In", 0.4491, 0.9524, 0.4503], ["In", 0.7702, 0.2766, 0.4368], ["In", 0.4987, 0.4558, 0.4774], ["In", 0.6951, 0.7036, 0.46], ["Sb", 0.1321, 0.3764, 0.4123], ["Sb", 0.3674, 0.1193, 0.412], ["Sb", 0.1252, 0.8777, 0.4161], ["Sb", 0.3917, 0.6012, 0.4186], ["Sb", 0.6066, 0.384, 0.4113], ["Sb", 0.8808, 0.1201, 0.4063], ["Sb", 0.619, 0.865, 0.4151], ["Sb", 0.8662, 0.6321, 0.4169], ["In", 0.0066, 0.2554, 0.366], ["In", 0.2449, 0.9949, 0.3661], ["In", 0.997, 0.7532, 0.3693], ["In", 0.2548, 0.5034, 0.368], ["In", 0.4964, 0.2449, 0.3671], ["In", 0.7448, 0.9933, 0.3668], ["In", 0.4929, 0.7396, 0.3682], ["In", 0.7494, 0.5023, 0.3685], ["Sb", 0.125, 0.125, 0.3217], ["Sb", 0.375, 0.375, 0.3217], ["Sb", 0.125, 0.625, 0.3217], ["Sb", 0.375, 0.875, 0.3217], ["Sb", 0.625, 0.125, 0.3217], ["Sb", 0.875, 0.375, 0.3217], ["Sb", 0.625, 0.625, 0.3217], ["Sb", 0.875, 0.875, 0.3217], ["In", 0.0, 0.0, 0.2758], ["In", 0.25, 0.25, 0.2758], ["In", 0.0, 0.5, 0.2758], ["In", 0.25, 0.75, 0.2758], ["In", 0.5, 0.0, 0.2758], ["In", 0.75, 0.25, 0.2758], ["In", 0.5, 0.5, 0.2758], ["In", 0.75, 0.75, 0.2758], ["Sb", 0.125, 0.375, 0.2298], ["Sb", 0.375, 0.125, 0.2298], ["Sb", 0.125, 0.875, 0.2298], ["Sb", 0.375, 0.625, 0.2298], ["Sb", 0.625, 0.375, 0.2298], ["Sb", 0.875, 0.125, 0.2298], ["Sb", 0.625, 0.875, 0.2298], ["Sb", 0.875, 0.625, 0.2298], ["In", 0.0, 0.25, 0.1839], ["In", 0.25, 0.0, 0.1839], ["In", 0.0, 0.75, 0.1839], ["In", 0.25, 0.5, 0.1839], ["In", 0.5, 0.25, 0.1839], ["In", 0.75, 0.0, 0.1839], ["In", 0.5, 0.75, 0.1839], ["In", 0.75, 0.5, 0.1839], ["Sb", 0.125, 0.125, 0.1379], ["Sb", 0.375, 0.375, 0.1379], ["Sb", 0.125, 0.625, 0.1379], ["Sb", 0.375, 0.875, 0.1379], ["Sb", 0.625, 0.125, 0.1379], ["Sb", 0.875, 0.375, 0.1379], ["Sb", 0.625, 0.625, 0.1379], ["Sb", 0.875, 0.875, 0.1379], ["In", 0.0123, 0.9866, 0.0911], ["In", 0.2427, 0.257, 0.0898], ["In", 0.0034, 0.4983, 0.0917], ["In", 0.2466, 0.7562, 0.094], ["In", 0.5012, 0.9997, 0.0906], ["In", 0.7495, 0.2492, 0.0944], ["In", 0.4968, 0.502, 0.0922], ["In", 0.7439, 0.7565, 0.0908], ["Sb", 0.1424, 0.3989, 0.0413], ["Sb", 0.38, 0.1256, 0.0417], ["Sb", 0.1603, 0.8944, 0.0445], ["Sb", 0.3697, 0.6305, 0.0494], ["Sb", 0.6303, 0.3782, 0.0491], ["Sb", 0.8678, 0.1152, 0.0509], ["Sb", 0.6197, 0.8785, 0.0411], ["Sb", 0.8758, 0.6295, 0.0488], ["In", 0.9827, 0.2714, 0.0212], ["In", 0.3611, 0.9984, 0.9789], ["In", 0.0279, 0.7499, 0.0152], ["In", 0.2404, 0.5734, 0.9887], ["In", 0.5294, 0.2397, 0.0024], ["In", 0.73, 0.0262, 0.9985], ["In", 0.4826, 0.7491, 0.9981], ["In", 0.7686, 0.4884, 0.0052], ["O", 0.4645, 0.1556, 0.6381], ["O", 0.7579, 0.0358, 0.518], ["O", 0.914, 0.634, 0.9356], ["O", 0.1253, 0.8187, 0.7827], ["Hf", 0.3825, 0.208, 0.7163], ["O", 0.5649, 0.9786, 0.8226], ["Hf", 0.4521, 0.4368, 0.9351], ["O", 0.8764, 0.3897, 0.6199], ["O", 0.8557, 0.4199, 0.7238], ["O", 0.1031, 0.4386, 0.5669], ["O", 0.8539, 0.36, 0.9142], ["O", 0.6267, 0.2394, 0.6646], ["O", 0.9493, 0.2901, 0.7736], ["O", 0.5296, 0.3228, 0.6027], ["Si", 0.7682, 0.7655, 0.6532], ["Si", 0.1175, 0.7072, 0.8891], ["O", 0.3587, 0.479, 0.972], ["O", 0.1277, 0.3372, 0.7999], ["O", 0.8753, 0.3699, 0.9891], ["O", 0.2411, 0.5087, 0.5207], ["O", 0.2547, 0.7099, 0.5131], ["O", 0.4141, 0.6633, 0.8513], ["Si", 0.4809, 0.8078, 0.6755], ["Hf", 0.3256, 0.8348, 0.5358], ["Si", 0.0198, 0.5259, 0.5535], ["Hf", 0.599, 0.1568, 0.9195], ["O", 0.0238, 0.7445, 0.7224], ["O", 0.7627, 0.4087, 0.5508], ["O", 0.7931, 0.4883, 0.7903], ["Hf", 0.7947, 0.491, 0.5944], ["O", 0.8236, 0.667, 0.8359], ["O", 0.3774, 0.8394, 0.4786], ["O", 0.7282, 0.6173, 0.5575], ["O", 0.3091, 0.1754, 0.5078], ["Si", 0.5383, 0.8858, 0.5923], ["O", 0.5111, 0.3022, 0.9492], ["Hf", 0.9189, 0.439, 0.6691], ["O", 0.1588, 0.8033, 0.9154], ["Hf", 0.6945, 0.1636, 0.5342], ["Si", 0.2017, 0.4037, 0.5415], ["Si", 0.9318, 0.3657, 0.9483], ["O", 0.3549, 0.9901, 0.6264], ["O", 0.3866, 0.3186, 0.8323], ["Hf", 0.4971, 0.4709, 0.5865], ["O", 0.1103, 0.1696, 0.5471], ["O", 0.3703, 0.1334, 0.5742], ["Hf", 0.8286, 0.9903, 0.8929], ["Hf", 0.8003, 0.7407, 0.7892], ["Si", 0.3652, 0.4234, 0.6669], ["O", 0.4938, 0.1072, 0.8735], ["Si", 0.2784, 0.0928, 0.7955], ["Si", 0.9527, 0.0192, 0.715], ["Si", 0.3186, 0.9726, 0.6738], ["Si", 0.6608, 0.5659, 0.6542], ["O", 0.7075, 0.2233, 0.7312], ["O", 0.957, 0.1704, 0.6178], ["O", 0.3012, 0.8223, 0.8231], ["O", 0.4388, 0.6908, 0.6726], ["O", 0.5358, 0.5613, 0.9156], ["Si", 0.1371, 0.3447, 0.683], ["Si", 0.8663, 0.9811, 0.5307], ["Si", 0.64, 0.6034, 0.9394], ["O", 0.1199, 0.1147, 0.9164], ["O", 0.6353, 0.1377, 0.9744], ["O", 0.6953, 0.5034, 0.9555], ["O", 0.72, 0.8582, 0.8064], ["O", 0.9686, 0.4829, 0.5137], ["O", 0.297, 0.0262, 0.8893], ["O", 0.1113, 0.6039, 0.9147], ["O", 0.906, 0.1097, 0.7401], ["Si", 0.4332, 0.0756, 0.6066], ["O", 0.6276, 0.5122, 0.6138], ["O", 0.9198, 0.149, 0.9067], ["O", 0.3475, 0.2226, 0.8966], ["O", 0.3439, 0.7988, 0.8974], ["O", 0.9583, 0.2593, 0.5141], ["O", 0.9224, 0.8188, 0.7781], ["O", 0.7409, 0.4342, 0.8591], ["O", 0.9896, 0.9507, 0.9165], ["Si", 0.2341, 0.929, 0.6135], ["O", 0.9587, 0.8673, 0.987], ["O", 0.4586, 0.8503, 0.5603], ["Si", 0.0024, 0.1836, 0.6597], ["O", 0.9964, 0.0729, 0.9725], ["Hf", 0.762, 0.7738, 0.5633], ["Si", 0.5725, 0.7413, 0.7474], ["O", 0.2614, 0.3615, 0.6791], ["O", 0.8419, 0.7408, 0.6883], ["O", 0.6943, 0.0574, 0.9012], ["O", 0.0093, 0.0739, 0.6798], ["O", 0.3966, 0.3315, 0.48], ["O", 0.5467, 0.183, 0.5306], ["O", 0.4053, 0.8518, 0.9639], ["O", 0.431, 0.3244, 0.7474], ["O", 0.3838, 0.5098, 0.6985], ["Si", 0.289, 0.8101, 0.939], ["O", 0.1999, 0.3195, 0.8653], ["O", 0.8027, 0.057, 0.6373], ["O", 0.3863, 0.4709, 0.6258], ["O", 0.8561, 0.9564, 0.6989], ["O", 0.2572, 0.834, 0.5874], ["O", 0.5118, 0.8423, 0.6336], ["O", 0.6965, 0.6586, 0.9039], ["O", 0.0306, 0.9439, 0.7359], ["Si", 0.7636, 0.9869, 0.6714], ["Si", 0.3222, 0.3211, 0.8707], ["O", 0.7753, 0.1808, 0.58], ["O", 0.7748, 0.5213, 0.6564], ["O", 0.7478, 0.2565, 0.4958], ["Hf", 0.2351, 0.0901, 0.5483], ["O", 0.9249, 0.2637, 0.683], ["O", 0.4943, 0.6439, 0.7411], ["O", 0.6177, 0.3941, 0.8017], ["O", 0.3822, 0.0669, 0.8181], ["O", 0.0048, 0.7289, 0.8741], ["O", 0.5177, 0.1492, 0.7175], ["O", 0.686, 0.7019, 0.7544], ["O", 0.8313, 0.2562, 0.8528], ["O", 0.0112, 0.4575, 0.9448], ["O", 0.2154, 0.9153, 0.6583], ["O", 0.7208, 0.8789, 0.6571], ["Si", 0.8797, 0.4998, 0.7586], ["O", 0.1509, 0.3331, 0.5072], ["O", 0.6531, 0.7426, 0.5157], ["O", 0.2966, 0.345, 0.5595], ["Si", 0.9487, 0.9602, 0.9598], ["Si", 0.8581, 0.1091, 0.6017], ["O", 0.5246, 0.6018, 0.5555], ["O", 0.1153, 0.2334, 0.6639], ["O", 0.4438, 0.3237, 0.671], ["O", 0.6208, 0.5676, 0.4898], ["Si", 0.6968, 0.4749, 0.8189], ["Hf", 0.5605, 0.6551, 0.8652], ["Si", 0.3833, 0.1058, 0.8985], ["O", 0.0067, 0.2636, 0.9547], ["O", 0.0873, 0.6256, 0.5423], ["Hf", 0.4957, 0.311, 0.7951], ["Si", 0.0756, 0.2301, 0.5108], ["O", 0.2801, 0.7078, 0.9637], ["O", 0.5746, 0.539, 0.6847], ["O", 0.8266, 0.9866, 0.9533], ["Si", 0.4714, 0.5967, 0.7001], ["O", 0.8926, 0.0196, 0.5731], ["O", 0.5491, 0.1746, 0.8059], ["Si", 0.0169, 0.1479, 0.9362], ["O", 0.6758, 0.0529, 0.6918], ["O", 0.1415, 0.9236, 0.8484], ["O", 0.4948, 0.4068, 0.5353], ["O", 0.9278, 0.5562, 0.5802], ["O", 0.8245, 0.7534, 0.613], ["Si", 0.3198, 0.741, 0.8573], ["Hf", 0.4174, 0.2649, 0.5327], ["O", 0.531, 0.0114, 0.5933], ["O", 0.3951, 0.889, 0.6902], ["Si", 0.0215, 0.5811, 0.9446], ["O", 0.3152, 0.0818, 0.6912], ["O", 0.307, 0.1616, 0.7602], ["O", 0.8852, 0.0604, 0.8469], ["O", 0.2299, 0.9838, 0.7852], ["O", 0.9979, 0.4774, 0.7706], ["O", 0.1065, 0.1683, 0.4723], ["O", 0.8113, 0.8464, 0.8876], ["O", 0.4427, 0.0889, 0.9386], ["Si", 0.9192, 0.1722, 0.8599], ["Si", 0.0473, 0.3627, 0.7674], ["Si", 0.5234, 0.2644, 0.642], ["O", 0.1788, 0.022, 0.5945], ["Si", 0.1774, 0.6129, 0.5116], ["O", 0.8588, 0.4013, 0.4569], ["Si", 0.9307, 0.6735, 0.7079], ["O", 0.2396, 0.9277, 0.9502], ["Si", 0.6008, 0.8622, 0.8164], ["Hf", 0.8564, 0.2475, 0.7337], ["O", 0.8769, 0.6219, 0.7469], ["Si", 0.6329, 0.1651, 0.7024], ["O", 0.9607, 0.0067, 0.5044], ["O", 0.6725, 0.2757, 0.8987], ["Si", 0.1379, 0.2564, 0.8338], ["O", 0.9625, 0.5806, 0.6824], ["O", 0.5657, 0.8079, 0.7084], ["Si", 0.7713, 0.3315, 0.8814], ["O", 0.2575, 0.9606, 0.5229], ["O", 0.5345, 0.8108, 0.7824], ["Si", 0.1986, 0.8851, 0.8104], ["O", 0.6022, 0.6789, 0.9718], ["O", 0.0757, 0.6139, 0.9849], ["O", 0.6307, 0.5773, 0.827], ["O", 0.6528, 0.8581, 0.581], ["Si", 0.0272, 0.8317, 0.7554], ["O", 0.1335, 0.6137, 0.4691], ["O", 0.8482, 0.8579, 0.5318], ["O", 0.2008, 0.1558, 0.8223], ["O", 0.0279, 0.2192, 0.849], ["Hf", 0.8561, 0.7062, 0.887], ["Si", 0.6243, 0.626, 0.531], ["O", 0.6693, 0.6888, 0.6516], ["O", 0.0688, 0.4246, 0.6615], ["Hf", 0.8562, 0.3662, 0.5107], ["O", 0.2093, 0.6834, 0.8601], ["Si", 0.5005, 0.0798, 0.8275], ["Hf", 0.1557, 0.967, 0.9009], ["O", 0.3604, 0.4193, 0.8938], ["O", 0.5823, 0.7976, 0.8545], ["O", 0.1069, 0.3446, 0.7276]]}, "definitions": "The barrier for holes is the channel's valence edge less the insulator's, and that for electrons is the insulator's conduction edge less the channel's. By our own rule, the glass's valence edge passes over one filled level for every 20 anions, which in oxides usually puts it 0.2 to 0.7 eV under the highest, and with nitrogen can put it further. Its conduction edge passes over up to as many empty levels that are spread over fewer than ten atoms.", "notes_on_the_results": {"caveats": ["The channel has next to no gap in this calculation, and any that the real one has would lower the barrier for electrons."]}, "run_times": ["r²SCAN and HSE06 on the channel's crystal in our DFT code (8 atoms): 59 s on 16 vCPUs (AMD EPYC).", "melt, quench and vibrations of the glass with PET-MAD, 6 runs (111 atoms): 2,100 to 2,562 s each on 4 vCPUs (AMD EPYC).", "r²SCAN relaxation of the glass in our DFT code, 6 runs (111 atoms): 136 to 384 s each on 16 vCPUs (AMD EPYC, Intel Xeon).", "levels of the glass in our DFT code, once with HSE06 and twice with dielectric-dependent PBE0, 6 runs (111 atoms): 381 to 595 s each on 16 vCPUs (AMD EPYC, Intel Xeon).", "melt and quench of the insulator on the channel with PET-MAD, 10 runs (292 atoms): 833 to 1,866 s each on 16 vCPUs (AMD EPYC, Intel Xeon).", "r²SCAN relaxation of the stack in our DFT code, 10 runs (292 atoms): 406 to 2,003 s each on 16 vCPUs (AMD EPYC, Intel Xeon)."]}